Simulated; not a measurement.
{"formula": "NaLi2YBi2", "space_group": "P-3m1", "property": "effective masses", "method": {"name": "r²SCAN without spin–orbit coupling or phonons, as the bare bands' conductivity masses, averaged over each edge's carriers at 300 K", "program": "The DFT code and BoltzTraP2 26.3.1", "known_error": "In our tests on two lead chalcogenides, of whose gaps spin–orbit coupling takes much, masses without it were about four times the measured ones or more."}, "notes": ["A carrier's mass is the harmonic mean over directions.", "The distance to the next band is the least at one k-point, among the states within 0.1 eV of the edge.", "The remaining notes are on the crystal's structure and ground state.", "Without spin–orbit coupling, the gap in r²SCAN of a compound of Pb, Bi or Po can be far wider than the real one, as it is in PbTe and Bi₂Te₃.", "With spin–orbit coupling a gap in r²SCAN is usually too narrow, so it needn't be nearer the real one than the gap without."], "caution": "Some of these results are doubtful; see the notes after them.", "structure": {"cell": {"a": 4.717, "c": 7.534}, "sites": [["Na", "1a", 0, 0, 0], ["Li", "2d", "1/3", "2/3", 0.1667], ["Y", "1b", 0, 0, 0.5], ["Bi", "2d", "1/3", "2/3", 0.7387]], "relaxed_in": "r²SCAN", "starting_structure": "a calculated one, made by putting other elements into a structure from the Materials Project or the Crystallography Open Database and relaxing it with the learned potential PET-OMat"}, "values": {"electron_mass_mₑ": 0.52, "electron_masses_by_direction_mₑ": {"in the ab plane": 0.4, "along c": 1.3}, "electron_density_of_states_mass_mₑ": 1.7, "effective_density_of_conduction_states_at_300_K_per_cm3": 5.4e+19, "conduction_bottom_at": "L", "distance_to_the_next_conduction_band_eV": 1.39, "hole_mass_mₑ": 0.18, "hole_masses_by_direction_mₑ": {"in the ab plane": 0.69, "along c": 0.072}, "hole_density_of_states_mass_mₑ": 0.33, "effective_density_of_valence_states_at_300_K_per_cm3": 4.7e+18, "valence_top_at": "Γ", "distance_to_the_next_valence_band_eV": 0.37}, "ground_state": {"method": "r²SCAN", "program": "dft", "energy_above_hull_meV_per_atom": 0, "magnetic_order": "none"}, "notes_on_the_results": {"notes": ["Spin–orbit coupling, which is left out, takes much of HSE06's gap, so the real masses may be far from these, and even several times lighter.", "With spin–orbit coupling HSE06 leaves little or no gap, so the real crystal may be a semimetal without these band edges.", "The remaining notes are on the crystal's structure and ground state.", "Spin–orbit coupling takes the ground state's density of states at the Fermi level from 0.00 to 0.07 per eV per atom."]}, "run_times": {"this_property": ["r²SCAN single point with band energies (6 atoms, 196 k-points, bands at 54 k-points): 7 s on 4 vCPUs (Intel Xeon).", "r²SCAN single point with band energies, 5 runs (6 atoms, 196 k-points): from 4 s (bands at 254 k-points) to 8 s (bands at 255 k-points) on 16 vCPUs (Intel Xeon), summing to 30 s.", "BoltzTraP2, band interpolation and Boltzmann transport (6 atoms, 4 bands, 786 irreducible k-points): 31 s on 4 vCPUs (AMD EPYC).", "Together these used 11 vCPU-minutes."]}}